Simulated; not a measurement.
{"formula": "FePtO4", "space_group": "I4_1md", "property": "magnetic moments under pressure", "method": {"name": "r²SCAN+U (U = 2.5 eV on Fe), from cells of slightly less and more volume with the shape and atoms relaxed, at 0 K", "program": "dft", "known_error": "In our tests of r²SCAN on three strongly magnetic metals, the net moment's fall with pressure was within 12% of the measured one in two of them, but three times too small in YFe₂, and in 29 crystals whose d ln m/d ln V was 1 or more, another meta-GGA found no magnetic order in half, and typically differed by a factor of two in the rest."}, "notes": ["The values leave out spin–orbit coupling.", "The remaining notes are on the crystal's structure and ground state.", "The magnetic orders were compared without spin–orbit coupling, which is strong on Pt, and can change which is lowest.", "r²SCAN+U can choose the wrong magnetic order, or give one to a crystal that really has none."], "caution": "The crystal's structure or ground state is in some doubt; see the notes after the results.", "values": {"log_moment_slope_with_log_volume": 0.26, "hydrostatic_bulk_modulus_GPa": 214}, "structure": {"cell": {"a": 6.414, "c": 6.243}, "sites": [["Fe", "4a", 0, 0, 0], ["Pt", "4a", 0, 0, 0.483], ["O", "8b", 0, 0.1948, 0.7369], ["O", "8b", 0, 0.1955, 0.242]], "relaxed_in": "r²SCAN+U (U = 2.5 eV on Fe)", "starting_structure": "a calculated one from the Alexandria database"}, "ground_state": {"method": "r²SCAN+U", "program": "dft", "energy_above_hull_meV_per_atom": 30, "magnetic_order": "ferrimagnetic"}, "notes_on_the_results": {"notes": ["With 2% less and more volume (steps of 0.02 in ln V), and the shape and atoms relaxed, in the same magnetic order, the pressure changes by +4.44 and −4.13 GPa, which is a bulk modulus of 214 GPa. Each 1% of volume changes a by 0.39% and c by 0.21%.", "The integral of the spin density's size, which is 0.89 μB per atom, changes by −0.61% when squeezed and by +0.43% when stretched, so d ln m/d ln V is 0.26. The net moment doesn't change.", "The remaining notes are on the crystal's structure and ground state.", "The crystal comes out as a metal with its U, which suits insulators: a U favours moments, and an order of charges or orbitals that would open a gap can be missed."]}, "run_times": {"this_property": ["r²SCAN+U relaxation in a fixed cell, 6 runs (12 atoms, 9×9×9 k-mesh, spin-polarised): from 37 s (2 steps) to 3.7 min (4 steps) on 16 vCPUs (AMD EPYC), summing to 8.5 min."]}}